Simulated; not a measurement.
{"formula": "BaCeAgTe2Se", "space_group": "Cmcm", "property": "Bader charges", "method": {"name": "r²SCAN+rVV10, with Bader's analysis of the density", "program": "our DFT code", "known_error": "In our tests on over 100 crystals, our DFT code's and VASP's mean charges of an element differed by 0.01 e in the median, and by about 0.3 e at most, in perchlorates, where our DFT code's match a calculation with all the electrons."}, "notes": ["A Bader charge is not an oxidation state: in a salt it's usually smaller, and in an alloy it also counts how the atoms share the space.", "Our own script averages the atoms' charges, and gives any maximum of the density on a bond between two like atoms of a non-metal or metalloid to those atoms.", "The values leave out spin–orbit coupling.", "The remaining notes are on the crystal's structure and ground state.", "r²SCAN leaves the 4f electron of trivalent Ce at the Fermi level, which can make an insulator a metal. A partly filled 4f shell has several states in r²SCAN, and a calculation can end in one that is up to 0.1 eV per atom above the lowest.", "Beside the open 4f shell of trivalent Ce, Eu or Yb, the gap in r²SCAN+rVV10 usually opens at the 4f levels, and was 4 to 8 times too narrow in our tests on five oxides.", "r²SCAN+rVV10 can choose the wrong magnetic order, or give one to a crystal that really has none."], "caution": "The crystal's structure or ground state is in some doubt; see the notes after the results.", "values": {"mean_charges_e": {"Ag": 0.07, "Ba": 1.44, "Ce": 1.72, "Te": -1.06, "Se": -1.1}, "mean_basin_volumes_Å3": {"Ag": 22.1, "Ba": 28.1, "Ce": 21.8, "Te": 42.5, "Se": 31.8}}, "structure": {"cell": {"a": 4.543, "b": 14.88, "c": 11.172}, "sites": [["Ag", "4c", 0, 0.474, 0.25], ["Ba", "4c", 0, 0.7352, 0.25], ["Ce", "4a", 0, 0, 0], ["Te", "8f", 0, 0.3548, 0.0576], ["Se", "4c", 0, 0.0738, 0.25]], "relaxed_in": "r²SCAN+rVV10", "starting_structure": "a calculated one from the Open Quantum Materials Database"}, "ground_state": {"method": "r²SCAN+rVV10", "program": "our DFT code", "energy_above_hull_meV_per_atom": 0, "magnetic_order": "antiferromagnetic", "kind_of_order_is_decided_in_this_method": false}, "notes_on_the_results": {"notes": ["The remaining notes are on the crystal's structure and ground state.", "The magnetic order is undecided, since the states that were compared may fill their orbitals differently."]}, "run_times": {"this_property": ["Our DFT code, r²SCAN+rVV10 single point with Bader charges, with its SCF unconverged (24 atoms, 60 k-points, spin-polarised): 15 min on 16 vCPUs (Intel Xeon).", "Our DFT code, r²SCAN+rVV10 single point with Bader charges (24 atoms, 60 k-points, spin-polarised): 34 min on 16 vCPUs (Intel Xeon).", "Together these used 13 vCPU-hours."]}}